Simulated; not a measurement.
{"formula": "KSmP4O12", "space_group": "C2/c", "property": "relaxed structure and formation energy", "method": {"name": "r²SCAN", "program": "our DFT code", "known_error": "On compounds of trivalent lanthanides with 4f in the core in our tests, it missed measured volumes by 1.5% and five formation enthalpies by 0.1 eV per atom on average. Its competing phases and elements may have used any of our builds. Put on one zero, their energies agreed within 0.13 meV per atom in nine of ten, but about one magnetic run in fifty ended in another state."}, "notes": ["The hull is built from a list of measured and predicted phases of these elements, in the same method. Most of those were relaxed by a learned potential and then loosely by DFT, which in a few left the potential's cell as it was.", "A label such as P1 counts that element's sites, in the structure's order.", "The formation energy is relative to bcc K, rhombohedral Sm, black P (measured enthalpies usually start from red P or else from white P, which lies higher) and O₂ molecules.", "Our list of phases has no other structure of this formula, so none was compared.", "Sm is calculated as trivalent, with its 4f electrons held in the core, so their moment and levels are left out. Its PAW file is pslibrary's, regenerated with an added f projector that was set by agreement with VASP.", "Holding 4f in the core leaves false steps in formation energy from one lanthanide to the next. In our tests against measurement, and relative to La₂O₃, the sesquioxides in plain r²SCAN are bound too weakly by 0.4 eV for each Pr, 0.25 for Nd and 0.1 for Sm, and too strongly by up to 0.1 for Tb to Er and 0.2 for Tm. Gd's and Lu's, with 4f in the valence, are 0.15 and 0.2 too weak on that scale. The steps are smaller in alloys. The energy above the hull mostly cancels these steps. A frozen 4f shell overstates the lanthanides' contraction. In our r²SCAN tests against measured cells, insulators' volumes were typically 2% too large with Pr or Nd and 1 to 2% too small with Dy to Tm, against 0.5% too large with Y, La or Lu. Sm's empty 4f level may really lie below the conduction band, and narrow the gap.", "The gap in r²SCAN is usually too narrow, unless a real 4f level lies inside it."], "structure": {"cell": {"a": 7.866, "b": 12.402, "c": 10.566, "beta": 110.7}, "sites": [["K", "4e", 0, 0.1838, 0.25], ["Sm", "4e", 0, 0.8804, 0.25], ["P", "8f", 0.0422, 0.3287, 0.9996], ["P", "8f", 0.2172, 0.4772, 0.4402], ["O", "8f", 0.0595, 0.2437, 0.5974], ["O", "8f", 0.0691, 0.4278, 0.9132], ["O", "8f", 0.0932, 0.3728, 0.4281], ["O", "8f", 0.151, 0.0135, 0.4184], ["O", "8f", 0.2112, 0.2988, 0.1133], ["O", "8f", 0.2192, 0.0259, 0.6757]], "relaxed_in": "r²SCAN", "before_relaxation": {"source": "a measured one from the Crystallography Open Database", "space_group": "C2/c", "cell": {"a": 7.861, "b": 12.415, "c": 10.569, "beta": 110.78}, "sites": [["K", "4e", 0, 0.1839, 0.25], ["Sm", "4e", 0, 0.8801, 0.25], ["P", "8f", 0.0415, 0.3293, 0.9992], ["P", "8f", 0.2167, 0.4775, 0.4408], ["O", "8f", 0.06, 0.2446, 0.5979], ["O", "8f", 0.0699, 0.4277, 0.9131], ["O", "8f", 0.0932, 0.3742, 0.4286], ["O", "8f", 0.1508, 0.0128, 0.4181], ["O", "8f", 0.2099, 0.2991, 0.1126], ["O", "8f", 0.2186, 0.0259, 0.6744]]}}, "values": {"formation_energy_eV_per_atom": -2.661, "energy_above_hull_meV_per_atom": 0, "band_gap_eV": 6.28, "gap_is_direct": true, "least_direct_gap_eV": 6.28, "density_g_per_cm3": 3.48, "volume_Å3_per_atom": 13.39, "magnetic_order_without_4f_moments": "none", "dimensions_of_bonding": 3, "is_polar": false, "nearest_neighbours_Å": {"P–O": 1.48, "Sm–O": 2.39, "K–O": 2.75}, "neighbours": {"K": "10 O (6 at 2.75 to 2.93 and 4 at 3.36 to 3.39 Å) [2 more O at 3.61 Å]", "Sm": "8 O at 2.39 to 2.44 Å [SmO₈ triangular dodecahedron]", "P1 and P2": "4 O at 1.48 to 1.61 Å", "O1 and O6": "1 P at 1.48 to 1.49 Å, 1 Sm at 2.39 to 2.43 Å and 1 K at 3.36 to 3.39 Å", "O2": "2 P at 1.59 and 1.61 Å (134° apart)", "O3": "2 P at 1.60 and 1.61 Å (136° apart) and 1 K at 2.93 Å", "O4 and O5": "1 P at 1.49 Å, 1 Sm at 2.41 to 2.44 Å and 1 K at 2.75 to 2.93 Å"}, "shortest_distances_of_other_pairs_Å": {"K–P": 3.31, "K–Sm": 3.76}, "lowest_mixture_of_other_formulas": [{"formula": "SmP3O9", "space_group": "C222_1", "share_of_atoms": 0.722, "formation_energy_eV_per_atom": -2.722, "structure_is_from": "the Materials Project"}, {"formula": "KPO3", "space_group": "P2_1/c", "share_of_atoms": 0.278, "formation_energy_eV_per_atom": -2.45, "structure_is_from": "the Materials Project"}], "energy_above_that_mixture_meV_per_atom": -15}, "measured": ["Measured at an unlisted temperature: a = 7.861 Å, b = 12.415 Å, c = 10.569 Å and β = 110.78° (Arbi et al., Materials Research Bulletin 35, 1533, 2000; COD 1525584). The relaxed volume is the same. In the measured cell, the relaxed fractional coordinates put every atom within 0.02 Å of its measured place.", "Measured: volume 13.39 Å³/atom (diffraction)."], "notes_on_the_results": {"notes": ["DFT reaches this structure both by itself and after a learned potential has taken the relaxation's first steps. No distortion of lower symmetry was looked for, except any that an order of spins or orbitals brings, so the crystal may be unstable against one.", "Through its 8 O, Sm shares corners with 8 P. Through its 4 O, each P shares corners with 2 Sm and 2 P (P–O–P 134 to 136°). That count leaves out K.", "The relaxed crystal is itself among the listed phases, one from the Materials Project, and the Materials Project or the COD lists a sample in its space group.", "No moments survive from a start with parallel spins.", "The band gap is direct, at Γ."]}, "run_times": {"relaxation_and_ground_state": ["The learned potential PET-OMat, first guess at the structure, which DFT may not use (36 atoms): 11 s on 4 vCPUs (Intel Xeon).", "Our DFT code, r²SCAN single point, 3 runs (36 atoms): from 11 s (3×3×3 k-mesh, spin-polarised) to 16 s (100 k-points) on 16 vCPUs (AMD EPYC), summing to 41 s.", "Our DFT code, r²SCAN relaxation, 2 runs (36 atoms): 8 s (12 k-points, 5 steps) and 10 s (3×3×3 k-mesh, 7 steps) on 16 vCPUs (AMD EPYC).", "Our DFT code, r²SCAN single point with band energies, 2 runs (36 atoms, 3×3×3 k-mesh): 10 s (bands at 5 k-points) and 27 s (bands at 76 k-points) on 16 vCPUs (AMD EPYC).", "Together these used 26 vCPU-minutes."]}}